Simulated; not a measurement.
{"formula": "Co2Rh3", "space_group": "C2/m", "property": "magnetocrystalline anisotropy and orbital moments", "method": {"name": "r²SCAN with spin–orbit coupling, in the projected form, by second variation, summed by tetrahedra, without the spins' canting", "program": "dft", "known_error": "On 20 ferromagnetic metals in our tests, given their measured structures and orders, it had the measured easy direction for 16 and the anisotropy constant within a factor of two for 10, but another order can reverse its sign. r²SCAN has no unique form for spins that can tilt. On 60 random magnets with small cells, in the DFT code but with smearing, older PAW data and coarser k-meshes, the spin–orbit part in its multicollinear form, which we trust less, differed from the projected form's by a median of 21%, and had the other sign for 6."}, "notes": ["The anisotropy field is 2K/M, the magnetic hardness is √(K/μ₀M²), and the bound on the energy product is for a coercivity as large as that field.", "The anisotropy is for 0 K, and includes the dipolar energy. We haven't tested the orbital moments against measurements.", "An element's sites are numbered as they come in the structure.", "The remaining notes are on the crystal's structure and ground state.", "r²SCAN puts the magnetic metals Cr, Fe and Co too low in energy beside many of their compounds, so one that has been made can seem unstable, most of all where that element is among its competing phases.", "r²SCAN can give a metal moments that are too large, or that the real one lacks, and can choose the wrong order."], "caution": "The crystal's structure or ground state is in some doubt; see the notes after the results.", "values": {"anisotropy_constant_MJ_per_m3": 0.61, "anisotropy_energy_meV_per_magnetic_atom": 0.12, "easy_axis": "[0.42 0 1]", "hard_axis": "[1 0 −0.11]", "direction_is_clear_of_the_k_point_error": true, "anisotropy_field_T": 1.3, "magnetic_hardness_parameter": 0.77, "bound_on_the_energy_product_kJ_per_m3": 258, "spin_magnetisation_T": 1.14, "orbital_moments_μB": {"spins along [0.42 0 1]": {"Co": 0.094, "Rh1": 0.028, "Rh2": 0.045}, "spins along b": {"Co": 0.084, "Rh1": 0.043, "Rh2": 0.051}}}, "structure": {"cell": {"a": 8.758, "b": 2.661, "c": 6.454, "beta": 121.26}, "sites": [["Co", "4i", 0.3917, 0, 0.5976], ["Rh", "2a", 0, 0, 0], ["Rh", "4i", 0.1897, 0, 0.7815]], "relaxed_in": "r²SCAN", "starting_structure": "a calculated one from the Alexandria database"}, "ground_state": {"method": "r²SCAN", "program": "dft", "energy_above_hull_meV_per_atom": 57, "magnetic_order": "ferromagnetic"}, "notes_on_the_results": {"notes": ["Spin–orbit coupling is added to the collinear state by second variation. In r²SCAN the spin moments within atomic spheres are Co 2.21, Rh1 0.62, Rh2 0.77 μB. The magnetic atoms are taken to be those of Co.", "The easiest direction is [0.42 0 1]. Spins along b cost 0.121 meV per magnetic atom more, and along [1 0 −0.11], the hardest, 0.277. The barrier between the first two is K = 0.61 MJ/m³, to within about 0.06 from the k-points and how they are summed.", "In meV per magnetic atom, the energy along b less that along [0.42 0 1] is made of +0.169 from spin–orbit coupling in second variation with smearing, −0.026 from removing the smearing and −0.022 from the dipolar fields between the atoms (without a sample's shape). Half the change in each element's spin–orbit energy is Co +0.031, Rh +0.150. That splits what two elements cause together equally between them, and would add up to the first part if second order were exact.", "Orbital moments are means over a site's atoms, projected on orthogonalised (Löwdin) atomic orbitals, in second variation, and positive where parallel to the atom's spin.", "The dipolar part is summed over the spin density of the run without spin–orbit coupling. It leaves out each atom's field on itself, taking an atom to be all the points that lie nearest to it. With touching spheres as the atoms, it would be −0.021 meV per magnetic atom, in place of −0.022.", "In its projected form, r²SCAN sees the spin density only along the direction that is being tested, so a tilt of the spins away from that direction has no exchange field. Symmetry lets the spins cant when they lie along some of these directions. The projected form leaves out the energy of that canting, which can exceed the whole anisotropy, and reverse its sign.", "The finest k-mesh has 18,225 points. The directions' energies are summed on it by tetrahedra, which have no smearing but converge more slowly with the k-mesh. The density, the spin and orbital moments and the elements' shares have a Gaussian smearing of 0.1 eV. The PAW data and the cutoff, of 561 eV, are the defaults of the DFT code.", "The remaining notes are on the crystal's structure and ground state.", "The ground state leaves out spin–orbit coupling, which is strong on Rh, and can change or remove the moments, and with them the order and any gap."]}, "run_times": {"this_property": ["r²SCAN single point (5 atoms, 675 k-points, spin-polarised): 30 s on 4 vCPUs (Intel Xeon).", "NumPy and SciPy, dipolar sum over the spin density: 2 s on 4 vCPUs (Intel Xeon).", "r²SCAN single point with force-theorem magnetic anisotropy, continued from the converged state, 2 runs (5 atoms, 675 k-points, spin-polarised): 4.9 min (5,400-point k-mesh for the non-self-consistent bands) and 11 min (18,225-point k-mesh for the non-self-consistent bands) on 4 vCPUs (Intel Xeon).", "Together these used 64 vCPU-minutes."]}}